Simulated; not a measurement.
{"defect": "N in place of Si", "passivant": "H", "place": "2.8 Å into the Si from interface 1, Si(001) under SiO₂", "stack": "SiO₂ on Si(001)", "series": ["H beside an impurity on one Si site of Si (at Si102) in a stack of SiO₂ on Si(001), by the impurity"], "model": "The clean cell has 258 atoms and is 12.2 × 12.2 Å in the plane. It repeats 18 Å of Si and 12 Å of amorphous SiO₂, with no vacuum. In the plane the Si has r²SCAN's lattice constant (a = 5.444 Å). The film is one small, fully bonded network of about 2.3 g/cm³, which stands in for the glass. The channel's atoms with one, two and three bonds to O number 2, 6 and 2 at interface 1, and 4, 5 and 2 at interface 2. The cell is one of 48 networks that were annealed by switching bonds under a model of springs, with six H atoms on chosen sorts of site. The learned potential PET-MAD relaxed the lowest, and r²SCAN chose among eight for a low energy, a clean gap, a small field in the channel and a usual density. The cell was aged until 47 anneals and pushes with PET-MAD proposed nothing that r²SCAN put 0.01 eV lower. r²SCAN then relaxed its atoms and its period. A real interface has many local structures, and this is only one.", "method": "Plane-wave PAW DFT in our DFT code, with waves that fade out about a cutoff of 510 eV and end at 561, the one k-point (¼, ¼, ¼) and 0.01 eV of Gaussian smearing. The meta-GGA r²SCAN and the screened hybrid HSE06 each relaxed all the atoms, at a fixed lattice. The learned potential PET-MAD, which knows no charge, relaxed 46 starts of the bare defect and 80 with the passivant, and proposed their forms. Rough neutral single points, and then the relaxed states' orbitals, suggested which charges could be stable with the Fermi level between about -0.2 and 1.4 eV on HSE06's scale below. No charge past ±4 was tried, nor past ±2 in a cell that differs from the clean one only by an O atom or an added H. r²SCAN relaxed the likeliest forms, and any that were built by rule, with the charge +1, 0 or −1 when bare and +2, +1, 0, −1 or −2 with the passivant. In each charge that the bare defect or the passivated one held, it also relaxed any new form among the lowest two that another learned potential found from those forms and 32 or more distortions. For the bare and the passivated defect that search had two rounds, whose starts and forms are counted together, repeats included. The second had more and other distortions, and handed up to twice as many forms to r²SCAN. HSE06 relaxed the lowest of them, and further starts. Each charge's lowest state was then solved again with a free spin and a search for lower electronic states. A charge counts only if it stays at the defect, and its periodic images are removed by this study's own solution of Komsa and Pasquarello's model for layered dielectrics. The single points are only of the charges that HSE06 holds. So small a cell can't show a shallow level. A layer's band edges are calculated apart, in the same functional on a k-mesh, and lined up by the potential at its inner atoms. They are the bulk material's, and lack a thin layer's confinement, though a monolayer's are those of the lone sheet. A crystal's have r²SCAN's shift from spin–orbit coupling, which nothing else has, and a glass's lie in the tails of its bands. No energy has vibrations or temperature.", "known_errors": "Against 10 measured activation energies of H₂'s reaction with dangling bonds and of the H's loss, with zero-point terms, HSE06 was 0.35 eV off on average (16% of their size). That missed our marks, but beat predicting no change between like cases. The others' mean misses were: HISS 0.36 eV (17%), r²SCAN 0.39 eV (18%). At the Si and Ge of a channel, its barriers counted from H₂ in the gas were on average 0.33 eV too low (21%), and its energies to free an H atom 0.48 eV too high (18%). Some of the measured barriers count from H₂ dissolved in the oxide, which could move that first error by 0.1 eV (6%) either way. Those are all in Si, SiGe, SiC or SiO₂, and no other material's, passivant's or step's energy was checked. r²SCAN's anharmonic X–H stretches were on average 2.6% from 12 measured ones, some of them on free surfaces. That failed our check, as it did no better between like cases than predicting no change. Against 10 measured levels of dangling bonds at Si and SiC under SiO₂, HSE06 was 0.58 eV off on average (28% of the gap). That failed our check, as it did no better between like cases than predicting no change. On Si its +1/0 levels were on average 0.31 eV too low (28%), and its 0/−1 levels 0.13 eV too high (12%). On SiC those of a C adatom over a second-layer C, which may not be the measured centre, were 2.01 eV too high (62%). Against 46 measured levels of main-group defects in bulk crystals, placed in the middle of such stacks' channels, HSE06 gave a value for 43, and was 0.13 eV off on average (7% of the gap). That missed our marks, but beat predicting no change between like cases. Against 24 measured levels of transition metals placed likewise, HSE06 was 0.18 eV off on average (13% of the gap). That passed our check. Against 9 measured levels in insulators, which are less surely assigned, HSE06 gave a value for 7, and was 0.54 eV off on average (8% of the insulator's calculated gap), mostly too low. That missed our marks, but beat predicting no change between like cases. Against 36 measured valence offsets at insulators, HSE06 was 0.73 eV off on average (36% of their size), mostly too low. That missed our marks, but beat predicting no change between like cases. HSE06's isotropic hyperfine couplings were a median of 22% from 9 measured ones. That missed our marks, but beat predicting no change between like cases. This stack's HSE06 barrier for holes from Si into amorphous SiO₂, as a mean over its interfaces, is 0.74 eV (17%) under the median of 4 laboratories' measurements. This stack's HSE06 barrier for electrons from the valence edge of Si into amorphous SiO₂, as a mean over its interfaces, is 0.49 eV (12%) under the median of 2 laboratories' measurements. A 4×4 k-mesh moved r²SCAN's formation energies of seven defects by up to 0.03 eV (about 1%) in a stack on Si that is 12 Å wide, and a Si vacancy's by 0.18 eV (about 5%) in one of 11 Å. The search for forms had one round unless the method says two, and it can miss a lower one, above all in a glass. After one round, a harder search put some charge over 0.1 eV lower in r²SCAN in 18 of 70 random defects, by 0.55 eV on average (19% of those formation energies) and up to 1.3. After two, a third round did so in 8 of 50 others, by 0.47 eV on average (23% of those formation energies) and up to 1.0. A state with fewer than two unpaired electrons had our DFT code's light search for lower electronic states, and its standard one lowered none of 180 such states. In 139 defects, VASP's r²SCAN levels on the same structures differed by 0.02 eV on average (0.8% of the first layer's HSE06 gap). In 73 cases drawn at random, a wider search from another seed found a passivated form over 0.1 eV lower in r²SCAN for 21, by up to 3.44 eV (74% of its binding energy). In 69 cases, VASP's r²SCAN binding energy on the same structures differed by 0.03 eV on average (0.5%).", "notes": ["The lone interstitial: In HSE06's charge +1 it brings the new bonds Si79–H259 and Si81–H259. In HSE06's charge −1 it brings the new bond Si79–H259.", "Bare: In HSE06 these atoms have left their sites in the clean stack, by up to 2.4 Å: in charge +1, 0 and −1, N259 and Si111. The energies and levels of such a charge include that rearrangement.", "With the passivant: Other charges were tried only in r²SCAN, which gave none that HSE06 took up. This cell can't show a shallow level.", "The interstitial H that some binding energies count from isn't at the named place in every charge. In HSE06 its charge −1 lies 8.9 Å into the Si."], "conventions": "Edges, levels and orbitals count from each functional's own valence edge of Si, where that layer comes nearest to the bare defect, though a lone interstitial inside that layer counts from the edge at its own place. A built-in field makes that edge vary with depth, which moves any energy that changes the charge. A binding energy is what it takes to remove the passivant, and a reaction energy is negative where passivation gives energy off. An energy at an edge or at mid-gap has the Fermi level there in Si, and each defect in its lowest held charge. Atoms keep their numbers in the clean stack, added ones follow those, and z runs across the layers. Each near atom is at its periodic image nearest the defect, so a bond may cross the cell's edge. An IAO charge is an atom's charge in our DFT code's intrinsic atomic orbitals.", "band_edges_eV": {"HSE06": {"Si": {"valence": 0.0, "conduction": 1.13}, "amorphous SiO₂": {"valence": -3.61, "conduction": 3.87}}, "HISS": {"Si": {"valence": 0.0, "conduction": 1.41}, "amorphous SiO₂": {"valence": -4.1, "conduction": 4.44}}, "TASK": {"Si": {"valence": 0.0, "conduction": 1.0}, "amorphous SiO₂": {"valence": -3.4, "conduction": 5.1}}, "r²SCAN": {"Si": {"valence": 0.0, "conduction": 0.76}, "amorphous SiO₂": {"valence": -3.02, "conduction": 3.34}}, "G₀W₀ from HSE06, in the bulk crystal, on HSE06's scale, with no like correction to the defect's levels": {"known_error": "G₀W₀'s edges aren't shown to be better than the hybrids'. It has no vertex terms or vibrations, its gap of Si is 1.41 eV, or 26% over the 1.12 measured at room temperature, and a start from r²SCAN made seven crystals' gaps 6 to 15% narrower.", "Si": {"valence": -0.55, "conduction": 0.86}}}, "binding_energy_eV": {"against a free H atom": {"with both in charge 0": {"HSE06": 3.16, "HISS": 3.3, "r²SCAN": 3.13}, "at the valence edge": {"HSE06": 3.09, "HISS": 3.12, "r²SCAN": 3.13}, "at mid-gap": {"HSE06": 3.15, "HISS": 3.3, "r²SCAN": 3.08}, "at the conduction edge": {"HSE06": 2.59, "HISS": 2.78, "r²SCAN": 2.7}}, "against interstitial H, as found at one place 7.1 Å into the Si": {"at the valence edge, where HSE06 gives that the charge +1": {"HSE06": 1.68, "r²SCAN": 1.85}, "at mid-gap, where HSE06 gives that the charge +1": {"HSE06": 2.31, "r²SCAN": 2.17}, "at the conduction edge, where HSE06 gives that the charge −1": {"HSE06": 1.64, "r²SCAN": 1.81}}}, "reaction_energy_at_mid-gap_eV": {"exchanging atoms with H₂ molecules": {"HSE06": -0.88, "HISS": -1.04, "r²SCAN": -0.75}}, "effect on the gap of Si": {"bare, it has a deep level in the gap; with the passivant, it is neutral across the gap": ["HSE06", "HISS", "r²SCAN"]}, "lowest_held_charges_as_the_Fermi_level_rises_through_that_gap": {"bare": {"HSE06": ["+1", "0", "−1"], "HISS": ["+1", "0", "−1"], "TASK": ["0", "−1"], "r²SCAN": ["0", "−1"]}, "passivated": {"HSE06": ["0"], "HISS": ["0"], "r²SCAN": ["0"]}}, "charge_transition_levels_eV": {"bare": {"+1/0": {"HSE06": 0.07, "HISS": 0.18, "TASK": -0.16, "r²SCAN": -0.1}, "0/−1": {"HSE06": 0.55, "HISS": 0.89, "TASK": 0.29, "r²SCAN": 0.33}}, "passivated": "No deep level was found."}, "agreement_of_the_functionals": {"spread_of_the_binding_energy_at_mid-gap": "0.22 eV, or 7% of HSE06's binding energy", "all_give_the_reaction_with_the_elements_one_sign": true, "all_give_one_effect_on_the_gap": true}, "bare_at_mid-gap_in_HSE06": [{"charge": "−1", "net_spin_moment_mu_B": 0, "atoms": [{"atom": "N259", "bonds_angstrom": {"Si130": 1.75, "Si101": 1.787, "Si111": 1.863}, "bond_angles_degrees": [118.7, 120.2, 121.0], "iao_charge": -1.06}, {"atom": "Si101", "bonds_angstrom": {"N259": 1.787, "Si100": 2.315, "Si112": 2.38, "Si92": 2.406}, "bond_angles_degrees": [101.1, 103.9, 107.9, 108.0, 115.1, 120.3], "iao_charge": 0.44, "iao_charge_in_the_clean_stack": -0.01}, {"atom": "Si111", "bonds_angstrom": {"N259": 1.863, "Si94": 2.42, "Si114": 2.515, "Si122": 2.573}, "bond_angles_degrees": [77.6, 96.5, 100.4, 102.2, 126.7, 136.4], "iao_charge": 0.34, "iao_charge_in_the_clean_stack": -0.18}, {"atom": "Si130", "bonds_angstrom": {"O181": 1.629, "O197": 1.633, "N259": 1.75, "Si120": 2.297}, "bond_angles_degrees": [105.1, 105.8, 109.1, 111.9, 112.2, 112.9], "iao_charge": 1.38, "iao_charge_in_the_clean_stack": 1.1}], "new_bonds_angstrom": {"Si94–Si111": 2.42, "Si101–N259": 1.79, "Si111–Si114": 2.52, "Si111–N259": 1.86, "Si130–N259": 1.75}, "broken_bonds_angstrom": {"Si101–Si111": 3.18, "Si111–Si130": 3.13}, "largest_move_of_a_host_atom_angstrom": {"within 5 Å": 1.62, "beyond": 0.94}, "included_correction_for_periodic_images_eV": 0.06}], "passivated_in_HSE06": [{"charge": "0", "net_spin_moment_mu_B": 0, "atoms": [{"atom": "N259", "bonds_angstrom": {"Si91": 1.806, "Si111": 1.817, "Si94": 1.82}, "bond_angles_degrees": [117.0, 119.7, 120.1], "iao_charge": -0.97}, {"atom": "H260", "bonds_angstrom": {"Si114": 1.482}, "iao_charge": -0.07}], "new_bonds_angstrom": {"Si91–N259": 1.81, "Si94–N259": 1.82, "Si111–N259": 1.82, "Si114–H260": 1.48}, "largest_move_of_a_host_atom_angstrom": {"within 5 Å": 0.55, "beyond": 0.47}, "included_correction_for_periodic_images_eV": 0.0, "near_atoms_angstrom": {"H260": [0.42, -0.73, 0.72], "N259": [-0.42, 0.73, -0.72], "Si94": [1.2, 0.89, -1.52], "Si111": [-0.79, 1.87, 0.64], "Si91": [-1.78, -0.11, -1.58], "Si114": [0.77, -1.95, 1.47], "Si122": [0.89, 2.61, 2.15], "Si105": [3.23, 1.39, -0.27], "Si85": [2.1, -0.97, -2.81], "Si121": [-1.22, -2.41, 2.55], "Si109": [-3.63, -0.92, -0.3], "Si81": [-1.33, -2.08, -2.86], "Si104": [1.17, -3.63, -0.09], "O189": [-1.33, -1.05, 3.42], "Si125": [2.58, -1.15, 2.75], "Si82": [0.95, 2.69, -3.02], "Si115": [4.01, -0.37, 1.06], "Si101": [-1.49, 3.89, -0.41], "Si90": [-2.69, 1.5, -3.02]}}], "hydrogen's_vibrations_in_r²SCAN": {"charge": "0", "stretches_with_only_that_bond's_atoms_moving_per_cm": [{"bond": "Si114–H260", "length_angstrom": 1.483, "with_H": {"harmonic": 2225, "anharmonic_fundamental": 2152}, "with_D": {"harmonic": 1601, "anharmonic_fundamental": 1563}}], "harmonic_modes_of_its_H_with_all_other_atoms_held_per_cm": [588, 622, 2193], "their_zero_point_energy_eV": {"H": 0.211, "D": 0.149}}, "higher_forms_with_the_passivant": {"charge 0": {"r²SCAN": [{"eV_higher": 0.13, "net_spin_moment_mu_B": 0, "new_bonds_angstrom": {"Si91–N259": 1.83, "Si94–N259": 1.82, "Si111–H260": 1.47, "Si114–N259": 1.82}}, {"eV_higher": 0.44, "net_spin_moment_mu_B": 0, "new_bonds_angstrom": {"Si81–N259": 1.8, "Si91–Si94": 2.5, "Si91–Si111": 2.46, "Si91–N259": 1.79, "Si109–N259": 1.8, "Si114–H260": 1.5}, "broken_bonds_angstrom": {"Si81–Si91": 3.08, "Si91–Si109": 3.01}}, {"eV_higher": 0.57, "net_spin_moment_mu_B": 0, "new_bonds_angstrom": {"Si91–N259": 1.83, "Si94–H260": 1.47, "Si111–N259": 1.83, "Si114–N259": 1.84}}, {"eV_higher": 0.76, "net_spin_moment_mu_B": 0, "new_bonds_angstrom": {"Si91–N259": 1.92, "Si94–N259": 1.96, "Si111–N259": 1.93, "N259–H260": 1.1}}, {"eV_higher": 0.93, "net_spin_moment_mu_B": 0, "new_bonds_angstrom": {"Si91–N259": 1.96, "Si94–N259": 1.94, "Si114–N259": 1.94, "N259–H260": 1.11}}, {"eV_higher": 1.76, "net_spin_moment_mu_B": 0, "new_bonds_angstrom": {"Si94–Si111": 2.42, "Si101–N259": 1.79, "Si111–Si114": 2.52, "Si111–N259": 1.94, "Si130–N259": 1.71, "O181–H260": 0.97}, "broken_bonds_angstrom": {"Si101–Si111": 3.24, "Si111–Si130": 3.12}}, {"eV_higher": 2.0, "net_spin_moment_mu_B": 0, "new_bonds_angstrom": {"Si91–Si111": 2.61, "Si94–Si111": 2.42, "Si101–N259": 1.8, "Si111–Si114": 2.53, "Si111–N259": 1.93, "Si130–N259": 1.71, "O197–H260": 0.99}, "broken_bonds_angstrom": {"Si101–Si111": 3.24, "Si111–Si130": 3.19}}]}}, "run_times": ["r²SCAN relaxation in our DFT code, 92 runs (258 to 259 atoms): 63 to 926 s each on 16 vCPUs (AMD EPYC, Intel Xeon).", "search of the defect's forms with the learned potential PET-MAD, 6 runs (258 to 259 atoms): 199 to 595 s each on 16 vCPUs (AMD EPYC).", "r²SCAN single point with a search for lower states in our DFT code, 11 runs (258 to 259 atoms): 106 to 357 s each on 16 vCPUs (AMD EPYC, Intel Xeon).", "r²SCAN rough single points on the proposed forms in our DFT code, 13 runs (258 to 259 atoms): 17 to 117 s each on 16 vCPUs (AMD EPYC).", "relaxations with a learned potential, and not DFT, 14 runs (258 to 259 atoms): 4 to 9 s each on one shared H100.", "HSE06 relaxation in our DFT code, 2 runs (258 atoms): 20 to 26 s each on one H100.", "HSE06 single point with a search for lower states in our DFT code, 6 runs (258 to 259 atoms): 34 to 40 s each on one H200.", "HSE06 relaxation in our DFT code, 8 runs (258 to 259 atoms): 16 to 38 s each on one H200.", "HSE06 single point with a search for lower states in our DFT code (258 atoms): 37 s on one H100.", "HISS single point with a search for lower states in our DFT code, 5 runs (258 to 259 atoms): 55 to 78 s each on one H200.", "TASK single point with a search for lower states in our DFT code, 4 runs (258 atoms): 103 to 458 s each on 16 vCPUs (AMD EPYC, Intel Xeon).", "HSE06 relaxation in our DFT code (259 atoms): 321 s on 16 vCPUs (AMD EPYC).", "HSE06 single point with a search for lower states in our DFT code (259 atoms): 477 s on 32 vCPUs (AMD EPYC).", "r²SCAN displacements of hydrogen in our DFT code (259 atoms): 278 s on 16 vCPUs (AMD EPYC).", "r²SCAN relaxation in our DFT code, 2 runs (259 atoms): 13 to 16 s each on one H200."]}